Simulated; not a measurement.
{"reaction": "V(NtBu)Cl3 → V(NtBu)Cl2 + Cl", "what": "Loss of Cl from (tert-butylimido)trichlorovanadium as a radical, in the gas", "ligands": {"NtBu": "tert-butylimido"}, "about": "Each species is calculated as one uncharged molecule in vacuum, in its lowest form found, whatever its form in a real solid, liquid or vapour. Molecules are chosen to fill series, and some have never been made.", "series": ["Loss of Cl from M(NtBu)Cl3 as a radical, in the gas", "Loss of X from V(NtBu)X3 as a radical, in the gas"], "method": {"program": "The DFT code, in Gaussian basis sets, with all electrons and scalar relativity (X2C).", "structures": "Shapes, conformers and spins were searched with the learned potential OrbMol-v2. The lowest few of each spin were then relaxed in PBE0-D3(BJ), which also gave the harmonic vibrations. That used x2c-TZVPPall on C and H, and the energies' basis on other atoms.", "energies": "Single points on those structures, each with a search for lower electronic states, in x2c-TZVPPall (quadruple zeta from K on) with added diffuse functions, and with no counterpoise correction. Open shells are unrestricted, and so is a singlet where that lowers it. Each species has the spin that is lowest in ωB97M-V, which is the main method. ωB97M(2) is a double hybrid. Its second-order term can fail badly for a partly filled d shell, above all in the first row.", "CCSD(T)": "On restricted Hartree–Fock orbitals, in x2c-TZVPPall, plus MP2's change on going to x2c-QZVPPall with added diffuse functions. Hf to Hg instead have cc-pwCVTZ-PP and cc-pwCVQZ-PP, with core potentials. The valence is correlated, with any shells just under it, and the rest is frozen. It isn't extrapolated to a complete basis.", "thermal_terms": "An ideal gas at 1 bar, of rigid rotors with PBE0-D3(BJ)'s unscaled harmonic vibrations. The entropy of modes under about 100 cm⁻¹ is damped by Grimme's formula. Only one conformer counts, so entropies and free energies of floppy molecules are rough. All the methods share these terms, and the spin–orbit shift.", "charges_and_bond_orders": "Intrinsic charges and spin populations come from the DFT code's own form of intrinsic atomic orbitals, and bond orders are Wiberg–Mayer indices in similar orbitals.", "spin_orbit_coupling": "Only degenerate radicals' first-order lowering is counted, from their PBE0 orbitals, or for a free atom from the DFT code's built-in PBE atom."}, "check_against_measurements": "On 30 measured transition metals' bond enthalpies (nearly all to F, Cl or methyl, and none of them to Zr or Hf), ωB97M-V is off by a mean of 18 kJ/mol (4.8%), and passes the marks that were set beforehand. Its changes between like molecules are 23% off, and 47 of the 49 clear ones have the right sign. The other methods' mean errors are PBE0-D3(BJ) 3.7%, r²SCAN-D4 6.2%, ωB97M(2) 5.3%, CCSD(T) 3.8% on 25. CCSD(T)'s leaves out 1 case with a free Cu atom or opposed spins, withheld by a rule made after this check showed that such values can be far off.", "check_of_the_search": "Of 139 random reactions that were searched again, with 2.5 times the effort and other random starts, 0 of 263 species and 2 of 32 saddles came out over 4 kJ/mol lower. The largest fall in a barrier was 41 kJ/mol (13%). The reaction enthalpies moved by a mean of 0.1 kJ/mol (0.04%). That leaves out 1 whose repeat hadn't ended.", "products_less_reactants": {"enthalpy_at_298_K_kJ_per_mol": {"ωB97M-V": 318.2, "PBE0-D3(BJ)": 333.8, "r²SCAN-D4": 371.6, "ωB97M(2)": 379.8, "CCSD(T)": 342.7}, "agreement": "The 5 values agree on its sign. They span 62 kJ/mol, or 19% of ωB97M-V's.", "its_parts_kJ_per_mol": {"ωB97M-V electronic energy": 325.3, "spin–orbit shift": -3.7, "PBE0-D3(BJ) zero-point energy": -6.2, "heating to 298 K": 2.8}, "PBE0-D3(BJ)_entropy_at_298_K_J_per_mol_K": 158, "ωB97M-V_Gibbs_energy_at_1_bar_kJ_per_mol": {"298 K": 271, "500 K": 239, "700 K": 207}, "D3(BJ)_dispersion's_part_of_PBE0's_value_kJ_per_mol": 11.3}, "the_broken_bond_in_PBE0-D3(BJ)": {"ligand": "Cl", "distances_Å": {"V–Cl": 2.152}, "bond_order": 0.92, "relaxed_force_constant_N_per_m": 253, "ligand's_intrinsic_charge_e": -0.36, "ligand's_Bader_charge_e": -0.53, "electronic_energy_to_part_the_unrelaxed_fragments_kJ_per_mol": 369, "their_relaxation_afterwards_kJ_per_mol": {"the rest": -28, "the ligand": 0}}, "ceilings_on_the_rate": {"method": "A rough ceiling, as no path was searched: the equilibrium constant, times the rate at which the two products would rejoin if every collision of hard spheres 5 Å across did so, and at most kT/h. A barrier to rejoining, a change of spin or the need to line up makes the real rate lower, perhaps by powers of ten. It's the forward rate alone, in the high-pressure limit, so a small molecule at a reactor's pressure can be far slower, and a surface far faster. The rates aren't checked against measurements, and an error of 10 kJ/mol changes one 8-fold at 300 °C. The methods share their entropies, whose error can be tenfold too, and isn't in the spread.", "200 °C": {"log10_of_the_rate_per_s": {"ωB97M-V": -17.0, "PBE0-D3(BJ)": -18.7, "r²SCAN-D4": -22.9, "ωB97M(2)": -23.8, "CCSD(T)": -19.7}, "spread_across_methods_in_powers_of_ten": 6.8, "in_ωB97M-V": {"set_by": "the products' parting", "ΔH_kJ_per_mol": 318, "log10_of_the_prefactor_of_exp(−ΔH/RT)_per_s": 18.1}}, "300 °C": {"log10_of_the_rate_per_s": {"ωB97M-V": -10.9, "PBE0-D3(BJ)": -12.3, "r²SCAN-D4": -15.8, "ωB97M(2)": -16.5, "CCSD(T)": -13.1}, "spread_across_methods_in_powers_of_ten": 5.6, "in_ωB97M-V": {"set_by": "the products' parting", "ΔH_kJ_per_mol": 318, "log10_of_the_prefactor_of_exp(−ΔH/RT)_per_s": 18.1}}, "400 °C": {"log10_of_the_rate_per_s": {"ωB97M-V": -6.6, "PBE0-D3(BJ)": -7.8, "r²SCAN-D4": -10.8, "ωB97M(2)": -11.4, "CCSD(T)": -8.5}, "spread_across_methods_in_powers_of_ten": 4.8, "in_ωB97M-V": {"set_by": "the products' parting", "ΔH_kJ_per_mol": 318, "log10_of_the_prefactor_of_exp(−ΔH/RT)_per_s": 18.1}}}, "species": [{"species": "V(NtBu)Cl3", "name": "(tert-butylimido)trichlorovanadium", "formula": "C4H9Cl3NV", "spin": "singlet", "starts_relaxed": {"by the learned potential": 24, "by DFT, until clearly higher": 2}, "in_PBE0-D3(BJ)": {"bonds_to_the_centre": [{"ligand": "NtBu", "count": 1, "distances_Å": {"V–N": 1.583}, "bond_order": 2.23, "relaxed_force_constant_N_per_m": 805, "ligand's_intrinsic_charge_e": -0.04}, {"ligand": "Cl", "count": 3, "distances_Å": {"V–Cl": 2.152}, "bond_order": 0.92, "relaxed_force_constant_N_per_m": 253, "ligand's_intrinsic_charge_e": -0.36}], "angles_degrees": {"Cl–V–Cl": [112, 113], "Cl–V–N": [106]}, "centre's_charge_e": {"intrinsic": 1.11, "Bader": 1.94}, "dipole_moment_D": 4.22, "highest_filled_level_eV": -8.27, "orbital_gap_eV": 4.99, "zero_point_energy_kJ_per_mol": 344.6, "entropy_at_298_K_J_per_mol_K": 463, "strongest_harmonic_infrared_bands_[cm⁻¹,km/mol]": [[484, 131], [538, 134], [1320, 171], [3059, 38], [3149, 35]], "atoms_Å": "V 0.000 0.000 0.000; C -1.554 -3.358 0.755; C -2.135 -1.950 0.858; C -3.325 -1.776 -0.084; C -2.520 -1.618 2.298; N -1.118 -1.026 0.452; H -2.313 -4.085 1.048; H -0.692 -3.469 1.412; H -1.241 -3.573 -0.267; H -3.037 -1.993 -1.113; H -3.706 -0.756 -0.038; H -4.122 -2.462 0.209; H -2.911 -0.603 2.368; H -3.289 -2.313 2.637; H -1.655 -1.703 2.957; Cl 0.560 1.096 1.765; Cl -0.909 1.255 -1.493; Cl 1.618 -1.181 -0.788"}}, {"species": "V(NtBu)Cl2", "name": "(tert-butylimido)dichlorovanadium", "formula": "C4H9Cl2NV", "spin": "doublet", "⟨S²⟩_in_ωB97M-V": 0.796, "starts_relaxed": {"by the learned potential": 32, "by DFT, until clearly higher": 1}, "in_PBE0-D3(BJ)": {"bonds_to_the_centre": [{"ligand": "NtBu", "count": 1, "distances_Å": {"V–N": 1.608}, "bond_order": 2.17, "relaxed_force_constant_N_per_m": 708, "ligand's_intrinsic_charge_e": -0.19}, {"ligand": "Cl", "count": 2, "distances_Å": {"V–Cl": 2.18}, "bond_order": 0.81, "relaxed_force_constant_N_per_m": 230, "ligand's_intrinsic_charge_e": -0.47}], "angles_degrees": {"Cl–V–Cl": [131], "Cl–V–N": [114]}, "centre's_charge_e": {"intrinsic": 1.12, "Bader": 1.75}, "centre's_intrinsic_spin_population": 1.33, "dipole_moment_D": 3.5, "highest_filled_level_eV": -7.74, "orbital_gap_eV": 4.66, "zero_point_energy_kJ_per_mol": 338.5, "entropy_at_298_K_J_per_mol_K": 456, "strongest_harmonic_infrared_bands_[cm⁻¹,km/mol]": [[521, 130], [1294, 191], [3055, 49], [3139, 45], [3144, 47]], "atoms_Å": "V 0.000 0.000 0.000; C 2.696 -2.054 -1.751; C 2.687 -0.597 -1.295; C 3.771 -0.354 -0.246; C 2.869 0.346 -2.483; N 1.417 -0.318 -0.689; H 1.908 -2.232 -2.484; H 2.536 -2.721 -0.903; H 3.657 -2.294 -2.209; H 3.749 0.681 0.097; H 4.752 -0.557 -0.677; H 3.626 -1.010 0.613; H 2.084 0.188 -3.223; H 3.835 0.162 -2.958; H 2.832 1.385 -2.157; Cl -0.974 -1.734 0.894; Cl -0.593 2.096 -0.095"}}, {"species": "Cl", "name": "chlorine atom", "formula": "Cl", "smiles": "[Cl]", "spin": "doublet", "⟨S²⟩_in_ωB97M-V": 0.752}], "run_times": ["search over shapes, conformers and spins, with the learned potential OrbMol-v2, 2 runs (17 to 18 atoms): 88 to 92 s each on 4 vCPUs (AMD EPYC).", "PBE0-D3(BJ) relaxations and vibrations, in the DFT code, 2 runs (17 to 18 atoms): 531 to 552 s each on 8 vCPUs (AMD EPYC).", "single points in four functionals, with PBE0's charges and bond orders, in the DFT code, 2 runs (17 to 18 atoms): 219 to 262 s each on 8 vCPUs (AMD EPYC).", "PBE0-D3(BJ) relaxations and vibrations, in the DFT code (1 atoms): 5 s on 4 vCPUs (Intel Xeon).", "single points in four functionals, with PBE0's charges and bond orders, in the DFT code (1 atoms): 7 s on 4 vCPUs (Intel Xeon).", "CCSD(T) in a triple-zeta basis, and MP2 in a quadruple-zeta one, in the DFT code (18 atoms): 629 s on 32 vCPUs (AMD EPYC).", "CCSD(T) in a triple-zeta basis, and MP2 in a quadruple-zeta one, in the DFT code, in which at least one calculation stopped for want of memory (17 atoms): 987 s on 16 vCPUs (AMD EPYC).", "CCSD(T) in a triple-zeta basis, and MP2 in a quadruple-zeta one, in the DFT code, in which at least one calculation stopped for want of memory (17 atoms): 1,686 s on 32 vCPUs (AMD EPYC).", "CCSD(T) in a triple-zeta basis, and MP2 in a quadruple-zeta one, in the DFT code (17 atoms): 3,527 s on 60 vCPUs (Intel Xeon).", "CCSD(T) in a triple-zeta basis, and MP2 in a quadruple-zeta one, in the DFT code (1 atoms): 4 s on 4 vCPUs (AMD EPYC).", "PBE0-D3(BJ) single points of the two unrelaxed fragments, in the DFT code (17 atoms): 37 s on 4 vCPUs (AMD EPYC)."]}